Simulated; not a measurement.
{"formula": "BaNi2Sn2", "space_group": "C2/m", "property": "electric field gradients and quadrupole couplings", "method": {"name": "r²SCAN", "program": "our DFT code", "known_error": "In our tests on 74 crystals, 83 quadrupole couplings of various elements lay typically 10% from the measured ones, and within 25% four times in five, though small ones can be far off."}, "notes": ["The gradients are for atoms at rest. Vzz is the tensor's principal value of largest size. A coupling is the size of eQVzz/h, for the isotope's tabulated quadrupole moment Q (Stone, IAEA, INDC(NDS)-0833, 2021).", "Spin–orbit coupling is left out, which can move the gradients at and beside Sn. In our tests it moved some heavy elements' by next to nothing, and Bi's in Bi₂Se₃ by over half.", "The gradient at Ni is less sure than the known error says. In our repeats of gradients over 0.3 × 10²¹ V/m² that passed our other checks, our DFT code's and VASP's sizes differed by over a quarter at 17 of 48 sites of Ni and 12 of 44 of Ir, against 4% of all others."], "caution": "Some of these results are doubtful; see the notes after them.", "values": {"sites": {"Ba": {"Vzz_1e21_V_per_m2": -10.6, "asymmetry": 0.3, "Vzz_axis": "at 19° to its shortest bond (to Ni)", "isotope": "137Ba", "quadrupole_coupling_size_MHz": 60.7, "highest_NQR_line_MHz": 30.8}, "Ni": {"Vzz_1e21_V_per_m2": -2.27, "asymmetry": 0.68, "isotope": "61Ni", "quadrupole_coupling_size_MHz": 8.88, "highest_NQR_line_MHz": 4.77}, "Sn": {"Vzz_1e21_V_per_m2": 17.2, "asymmetry": 0.42}}}, "structure": {"cell": {"a": 11.752, "b": 4.399, "c": 4.729, "beta": 107.39}, "sites": [["Ba", "2a", 0, 0, 0], ["Ni", "4i", 0.2507, 0, 0.8408], ["Sn", "4i", 0.3371, 0, 0.3963]], "relaxed_in": "r²SCAN", "starting_structure": "a calculated one, made by putting other elements into a structure from the Materials Project or the Crystallography Open Database and relaxing it with the learned potential PET-OMat"}, "ground_state": {"method": "r²SCAN", "program": "our DFT code", "energy_above_hull_meV_per_atom": 30, "magnetic_order": "none"}, "notes_on_the_results": {"notes": ["At Ni and Sn, a coarser mesh of k-points may change the gradient by up to a quarter, or by 0.04 × 10²¹ V/m² where it is small."]}, "run_times": {"this_property": ["Our DFT code, r²SCAN single point with electric field gradients, 2 runs (5 atoms): 13 s (1,620 k-points) and 23 s (3,600 k-points) on 16 vCPUs (AMD EPYC)."]}}